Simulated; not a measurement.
{"formula": "Nd(HF)(BF4)2F", "space_group": "P2_1/m", "property": "effective masses", "method": {"name": "r²SCAN without spin–orbit coupling or phonons, as the bare bands' conductivity masses, averaged over each edge's carriers at 300 K", "program": "Our DFT code and BoltzTraP2 26.3.1"}, "notes": ["A carrier's mass is the harmonic mean over directions.", "The distance to the next band is the least at one k-point, among the states within 0.1 eV of the edge.", "Real 4f levels, which are left out, can lie within the gap, and then take the place of a band edge.", "Values are capped at 50 mₑ. A heavier mass is only rough, and the interpolation's noise can make it far too light.", "Coordinates of k are in the reciprocal axes of the conventional cell.", "The remaining notes are on the crystal's structure and ground state.", "Nd is calculated as trivalent, with its 4f electrons held in the core, so their moment and levels are left out. Its PAW file is pslibrary's, regenerated with an added f projector that was set by agreement with VASP.", "The gap in r²SCAN is usually too narrow, but the 4f levels that are left out, above all Pr's and Tb's, can really lie inside a wide gap, and make the real one narrower still."], "caution": "Some of these results are doubtful; see the notes after them.", "structure": {"cell": {"a": 7.143, "b": 5.878, "c": 8.719, "beta": 112.97}, "sites": [["Nd", "2e", 0.2345, 0.25, 0.1574], ["B", "2e", 0.4219, 0.25, 0.8108], ["B", "2e", 0.739, 0.25, 0.5495], ["H", "2e", 0.9447, 0.25, 0.3616], ["F", "2a", 0, 0, 0], ["F", "2e", 0.2796, 0.25, 0.8868], ["F", "2e", 0.3298, 0.25, 0.6421], ["F", "2e", 0.5735, 0.25, 0.396], ["F", "2e", 0.9506, 0.25, 0.2532], ["F", "2e", 0.9196, 0.25, 0.524], ["F", "4f", 0.2683, 0.556, 0.3593], ["F", "4f", 0.4516, 0.5557, 0.1317]], "relaxed_in": "r²SCAN", "starting_structure": "a calculated one from the Materials Project"}, "values": {"electron_mass_mₑ": 3.7, "electron_masses_by_direction_mₑ": {"along b": 1.6, "at 2° from [101]": 8.1, "at 14° from [10−1]": 19}, "electron_density_of_states_mass_mₑ": 4.5, "effective_density_of_conduction_states_at_300_K_per_cm3": 2.4e+20, "conduction_bottom_at": "zone-boundary point k = (0, 0, 0.5)", "distance_to_the_next_conduction_band_eV": 0.11, "hole_mass_mₑ": 5.6, "hole_masses_by_direction_mₑ": {"along b": 1.9, "along [101]": "over 50", "at 12° from [10−1]": "over 50"}, "hole_density_of_states_mass_mₑ": 9.8, "effective_density_of_valence_states_at_300_K_per_cm3": 7.7e+20, "valence_top_at": "zone-boundary point k = (0, 0, 0.5)", "distance_to_the_next_valence_band_eV": 0.11}, "ground_state": {"method": "r²SCAN", "program": "our DFT code", "energy_above_hull_meV_per_atom": 0, "magnetic_order_without_4f_moments": "none"}, "notes_on_the_results": {"notes": ["Holes, whose edge lies at the zone-boundary point k = (0, 0, 0.5): 1.94 mₑ along b, 63 along [101] and 4000 at 12° from [10−1], with a harmonic mean of 5.65. Their density-of-states mass, with all bands and valleys, is 9.79 mₑ. At the edge's own wavevector, the next band lies 0.23 eV lower. Among the states within 0.1 eV of the edge, that vertical distance falls to about 0.11 eV."], "on_the_method": {"known_error": "We have no test on bands as narrow as its electrons' and holes', whose masses depend strongly on the functional, and whose real carriers often hop as small polarons."}}, "run_times": {"this_property": ["Our DFT code, r²SCAN single point with band energies, 4 runs (28 atoms, 30 k-points): from 12 s (bands at 53 k-points) to 36 s (bands at 320 k-points) on 16 vCPUs (AMD EPYC), summing to 97 s.", "BoltzTraP2, band interpolation and Boltzmann transport (28 atoms, 12 bands, 196 irreducible k-points): 4 s on 4 vCPUs (AMD EPYC).", "Together these used 26 vCPU-minutes."]}}